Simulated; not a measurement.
{"film": "amorphous In–Ga–Zn oxide (In:Ga:Zn = 1:3:2)", "defect": "one added H", "method": "Plane-wave PAW DFT in VASP 6.6.1, with the potentials In_d, Ga_d_GW, Zn, O and H, at 450 eV, in a periodic amorphous cell of about 72 metal atoms, made self-consistent at the one k-point (¼, ¼, ¼). Each run begins with a rough one in PBEsol, which in a charged cell gives a BRMIX warning, as it starts from neutral atoms. Every run is a single point at a structure that r²SCAN relaxed in our DFT code, in a cell that a learned potential had quenched. A defect's structure is a minimum from a search about one site. It needn't be the lowest there, nor its charge the stable one. The cell has one defect for about 100 O, and a uniform background cancels any charge. Its O are matched to the perfect film's by the least movement, which also names any vacant site, and a distance from the defect is from the nearest of that site and its H. r²SCAN and LAK are meta-GGAs, and HSE06 is a screened hybrid. A shift is a core electron's binding energy, as XPS sees it, less its element's mean in the perfect cell. An initial-state shift has no hole, and is that of the depth of r²SCAN's 1s level, for the metals too. A shift with the hole comes from the cost in total energy of taking an electron from one atom's O 1s, In 3d, Ga 2p or Zn 2p shell and out of the cell, while the valence electrons relax, without spin, and the atoms and the other core electrons are held. That cost less the 1s level's depth is set against its mean over eight O, or two atoms of that metal, drawn at random from the perfect cell, and the difference is added to the initial-state shift. A defect's cell is aligned with the perfect one on the levels of the half of the atoms that lie furthest from the defect. The atoms described are any hydroxyl's O, the nearest metal to any H on metal and, where electrons are trapped, the nearby metal or pair of metals whose spheres gain most s electrons in r²SCAN. Beside an H, those must also match the metals that hold the electrons in our DFT code. If that leaves no O or no metal, the most changed one is added, which is that within 4 Å whose 1s level the defect moves most, up or down. In, Ga and Zn count as bonded to O within 2.65, 2.35 and 2.5 Å, and to H within 2.45, 2.2 and 2.25, and H to O within 1.3.", "film's_making": "The film is modelled by 8 cubic, periodic and stoichiometric cells of 168 atoms, with no surface and no hydrogen of their own. A learned potential cooled each from a melt, at 10 K/ps from 1,900 to 700 K, at no pressure. r²SCAN relaxed the cells to zero pressure, though a cube keeps a shear stress of about 1 GPa, and aged them: it put a vacancy (neutral, and +2) or a proton at each O, or a hydride beside each metal atom, relaxed, undid that and relaxed again, and kept any form that was over 0.04 eV lower with no O–O or metal–metal bond. A wider search can still find lower ones. A sputtered or ALD film isn't made so, and its structure may differ.", "known_errors": "An initial-state shift can have the wrong sign beside a defect: in our first 450 or so defects, r²SCAN's hole added 0.4 to 1.0 eV at a hydroxyl, and took 0.3 to 1.0 eV from a metal with trapped electrons, 0.2 ± 0.1 from a hydride's metal and 0.1 ± 0.2 from an O beside a vacancy. Beside a charged defect that was alone, with no free carriers, the shifts would be roughly 0.2 eV higher for each positive charge and lower for each negative one, which can be 100% of them, and that isn't added. The few drawn atoms leave the zero of the shifts with a hole unsure by about 0.04 eV, or 8% of a shift of 0.5 eV. In five defects' cells, a cutoff of 600 eV or four k-points moved r²SCAN's shifts by at most 0.01 eV, or 2% of their mean size. Between gases, such shifts were within about 5% of those of PySCF with all electrons, though each metal had only two or three gases. No larger cell was tried, and no second code has repeated a film.", "lab_check": "Against hydroxyls' measured O 1s shifts in eight crystalline hydroxides and oxyhydroxides, r²SCAN's were 14% (0.16 eV) off on average, mostly too small, which passes our bar of 25%. LAK's and HSE06's were 12% off. In amorphous InGaZnO₄, ZnGa₂O₄ and ZnAl₂O₄, seven separations of O 1s from a metal's line, less the same in that metal's own oxide, were 92% (0.23 eV) off in r²SCAN, which misses that bar, though the sources themselves scatter by 0.1 to 0.3 eV. The shifts of metal–metal bonds in GaSe and InSe had the right sign and were 33% too small, but are too few for a test. No shift at a vacancy or a hydride was checked.", "series": "XPS shifts: added H atoms in amorphous In–Ga–Zn oxide (In:Ga:Zn = 1:3:2)", "cell": {"name": "cell 6, site 122, from a search of the whole cell", "atoms_with_no_defect": "In12 Ga36 Zn24 O96", "side_Å": 12.77, "film's_density_g/cm³": 5.48}, "charge": "−1", "hydrogen_is": "a hydroxyl", "atoms_within_4_Å_of_the_defect_or_described_below,_by_their_numbers_in_this_cell,_xyz_in_Å": "H 168: 0.00 0.00 0.00; O 88: -0.76 0.27 0.54; O 131: 1.48 -1.79 0.22; Ga 44: -1.77 -1.54 0.52; Zn 54: -1.13 2.23 0.08; O 86: 1.92 0.78 1.49; In 3: 0.56 -0.48 2.53; O 136: -1.13 -2.07 -1.27; O 115: 1.33 -0.15 -2.46; Zn 70: 2.79 -0.41 0.19; Zn 71: 1.68 2.29 0.07; O 112: 0.36 2.50 -1.37; O 103: -0.57 -2.15 1.88; Ga 34: 0.13 1.22 -2.73; In 5: 1.01 -2.33 -1.74; O 122: -1.47 0.34 -2.97; O 83: -3.38 -0.81 -0.44; O 87: 0.00 3.31 1.21; Zn 50: -3.02 0.52 -1.78; O 117: 3.17 1.28 -0.97; O 81: -2.78 2.16 -0.84; O 114: -2.86 -0.76 2.10; Zn 62: 1.04 -3.37 1.25; Ga 21: -1.50 -1.60 -3.28; O 113: 0.18 1.29 3.77; In 7: 1.41 -2.22 4.65", "about_this_form": ["Unlike most, this form came from a search of the whole cell, and its H lies within 3.5 Å of the site.", "Its H is bonded as at charge +1, and metals nearby trap the two further electrons. Except in Ga-rich films with no In, such forms nearly always lie over their site's form at +1 in HSE06, even with the Fermi level at the conduction edge."], "atoms": [{"line": "O 1s of atom 88", "is": "a hydroxyl's O", "neighbours_(and_how_many_O_each_metal_has)": "Zn at 2.06 Å (4 O), Ga at 2.07 Å (6 O), In at 2.50 Å (4 O); H at 0.971 Å", "from_the_defect_Å": 0.97, "in_the_perfect_film": "Ga at 1.86 Å (5 O), Zn at 1.97 Å (4 O), In at 2.08 Å (5 O)", "moved_from_there_Å": 0.26, "initial-state_shift_in_r²SCAN_eV": 0.83, "of_which_the_change_from_the_perfect_film_eV": 0.91, "shift_with_the_hole_eV": {"r²SCAN": 1.34, "LAK": 1.5, "HSE06": 1.33}}, {"line": "In 3d of atom 7", "is": "a metal with a share of the trapped electrons", "neighbours": "O at 2.15, 2.20, 2.31 and 2.61 Å; nearest metal In at 2.87 Å", "from_the_defect_Å": 5.34, "in_the_perfect_film": "O at 2.04, 2.12, 2.13, 2.15 and 2.17 Å; nearest metal Ga at 2.90 Å", "moved_from_there_Å": 0.41, "s_electrons_gained_in_r²SCAN": 0.21, "initial-state_shift_in_r²SCAN_eV": 0.55, "of_which_the_change_from_the_perfect_film_eV": 0.64, "shift_with_the_hole_eV": {"r²SCAN": -0.03, "LAK": 0.0, "HSE06": -0.07}}], "other_atoms_within_4_Å": {"columns": "the atom (and its neighbours), its distance from the defect in Å, its initial-state shift in r²SCAN, and the change in that from the perfect film, in eV", "rows": ["O 131 (InZn2, was In2Zn2) 2.34 -0.68 -0.26", "Ga 44 (6 O, was 5 O) 2.40 -0.20 -0.21", "Zn 54 (4 O) 2.50 0.47 0.28", "O 86 (In2Zn2) 2.55 -0.01 0.18", "In 3 (4 O, was 5 O) 2.63 0.61 0.56", "O 136 (InGa2Zn) 2.68 -0.45 -0.04", "O 115 (InGa2) 2.79 0.15 0.03", "Zn 70 (4 O) 2.82 0.06 -0.12", "Zn 71 (5 O) 2.84 0.23 0.19", "O 112 (GaZn3) 2.87 0.44 0.14", "O 103 (InGa2Zn, was In2Zn) 2.91 -0.71 -0.48", "Ga 34 (4 O) 2.99 0.33 0.10", "In 5 (6 O) 3.08 -0.54 -0.19", "O 122 (Ga2Zn2) 3.33 0.63 0.14", "O 83 (Ga2Zn2) 3.51 0.27 -0.14", "O 87 (Ga2Zn2) 3.53 0.59 0.13", "Zn 50 (4 O) 3.55 -0.02 -0.02", "O 117 (InGaZn2) 3.55 0.13 0.12", "O 81 (GaZn2) 3.62 0.47 0.18", "O 114 (Ga3) 3.63 -0.09 0.02", "Zn 62 (4 O) 3.74 0.30 0.47", "Ga 21 (5 O) 3.95 0.09 0.08", "O 113 (InGa2Zn) 3.98 0.17 0.03"]}, "initial-state_shifts_in_r²SCAN_of_the_cell's_95_O_other_than_a_hydroxyl's": {"mean_change_from_the_perfect_film_of_the_13_within_4_Å_eV": 0.0, "greatest_eV": {"here": 0.8, "at_the_same_sites_in_the_perfect_film": 0.85}, "number_over_+0.8_eV": {"here": 0, "at_the_same_sites_in_the_perfect_film": 1}}, "rough_addition_to_the_shifts_beside_the_defect_if_it_were_alone,_with_no_background_or_free_carriers,_as_a_point_charge_in_the_film's_calculated_static_permittivity_eV": -0.24, "mean_seconds_for_one_hole_on_16_vCPUs,_with_the_last_two_starting_from_r²SCAN's_orbitals": {"the start in PBEsol": 287, "r²SCAN": 440, "LAK": 472, "HSE06": 2939}, "run_times": ["r²SCAN ground state, with core levels and field gradients, in VASP, 2 runs (168 to 169 atoms): 689 to 1,169 s each on 16 vCPUs (AMD EPYC).", "single points with a core hole in r²SCAN, then LAK, then HSE06, in VASP, 2 runs (169 atoms): 2,718 to 5,561 s each on 16 vCPUs (AMD EPYC).", "LAK ground state, with core levels and field gradients, in VASP (169 atoms): 824 s on 16 vCPUs (AMD EPYC).", "HSE06 ground state, with core levels and field gradients, in VASP (169 atoms): 3,139 s on 16 vCPUs (AMD EPYC)."]}